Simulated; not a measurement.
{"formula": "MnCrS4", "space_group": "C2/m", "property": "plasma frequency and Fermi velocity", "method": {"name": "r²SCAN+rVV10", "program": "The DFT code and BoltzTraP2 26.3.1", "known_error": "In our tests on 28 metals, its plasma frequencies missed the measured ones by 13% in the median and were mostly too high, most of all in the magnets Fe and FeSn, at 1.7 and 2.6 times the measured."}, "notes": ["BoltzTraP2 interpolated the bands from 516 irreducible k-points. The sums over the Fermi surface are at 300 K, without spin–orbit coupling. The plasma frequency is Drude's, unscreened. All electrons are taken to have one mean free path λ, which isn't calculated. Correlations that make electrons heavier are left out.", "These are the figures of the magnetic order that is given, and can change much with that order.", "The remaining notes are on the crystal's structure and ground state.", "Without a U, r²SCAN+rVV10 can turn an insulating sulfide or selenide with moments into a metal, as r²SCAN did GaV₄S₈ in our tests, though most such metals had no gap in HSE06 either.", "r²SCAN+rVV10 can give a metal moments that are too large, or that the real one lacks, and can choose the wrong order."], "structure": {"cell": {"a": 12.137, "b": 3.373, "c": 5.846, "beta": 118.65}, "sites": [["Mn", "2a", 0, 0, 0], ["Cr", "2d", 0, 0.5, 0.5], ["S", "4i", 0.1234, 0, 0.4532], ["S", "4i", 0.3772, 0, 0.0409]], "relaxed_in": "r²SCAN+rVV10", "starting_structure": "a calculated one from the Alexandria database"}, "values": {"plasma_frequency_eV": 2.54, "rms_fermi_velocity_1e5_m_per_s": 3.53, "resistivity_times_mean_free_path_1e-16_ohm_m2": 28.4, "lowest_plasma_frequency_eV": 2.17, "highest_plasma_frequency_eV": 2.88, "resistivity_times_mean_free_path_along_best_axis_1e-16_ohm_m2": 21.4, "resistivity_times_mean_free_path_along_worst_axis_1e-16_ohm_m2": 43.0, "spin_polarisation_of_current_percent": 58}, "ground_state": {"method": "r²SCAN+rVV10", "program": "dft", "energy_above_hull_meV_per_atom": 58, "magnetic_order": "ferromagnetic"}, "notes_on_the_results": {"notes": ["The plasma frequency is 2.88 eV along b, 2.53 at 14° from the normal to the ab plane and 2.17 at 14° from a, with a root mean square of 2.54.", "The resistivity times λ is 21.4 × 10⁻¹⁶ Ω m² along b, 28.0 at 13° from c and 43.0 at 13° from the normal to the bc plane, with a harmonic mean of 28.4.", "The mean plasma frequency is 2.26 eV for the majority spin and 1.17 eV for the minority spin, which add in squares. In these sums the two spins have 0.30 and 0.05 states per eV and atom, with root-mean-square velocities of 3.36 and 4.48 × 10⁵ m/s. With one relaxation time, the current's spin polarisation is 58%, in favour of the majority spin."]}, "run_times": {"this_property": ["r²SCAN+rVV10 single point with band energies, 3 runs (6 atoms, 960 k-points, spin-polarised): from 17 s (bands at 214 k-points) to 20 s (bands at 516 k-points) on 16 vCPUs (AMD EPYC), summing to 56 s.", "BoltzTraP2, band interpolation and Boltzmann transport, 2 runs (6 atoms, 7 bands): 5 s (214 irreducible k-points) and 6 s (516 irreducible k-points) on 4 vCPUs (Intel Xeon).", "Together these used 16 vCPU-minutes."]}}